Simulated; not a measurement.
{"formula": "Cu3CdTi4O12", "space_group": "Im-3", "property": "the electronic and static permittivities, Born charges and optical vibrations at Γ", "method": {"name": "the dielectric response, starting from the crystal as relaxed in HSEsol", "program": "our DFT code", "run_in": "HSEsol", "as_run": ["Our DFT code calculated the response to a field and the vibrations at Γ by perturbation theory in HSEsol, for the relaxed crystal, in its magnetic order. The force constants come from a coarser k-mesh than usual, on which soft polar vibrations come out too soft."], "by_quantity": ["birefringence: HSEsol, of the electrons alone, at long wavelengths; in size", "refractive index: HSEsol, of the electrons alone, at long wavelengths"], "in_general": "Perturbation theory gives the electronic permittivity and, except in most magnets, the Born charges. Where it can't take the ground state's functional, another stands in. Harmonic vibrations give the ions' part. Against measurements, r²SCAN's electronic permittivity was typically 5% off (HSE06's 2%), at worst 31% high or 66% low, and the top frequency 3%. Across 120 crystals, r²SCAN's static permittivity was typically 4% off below 20, and 21% above. Our DFT code gives the electrons' response and force constants. A repeat uses VASP. Our own scripts take slopes where runs give only forces or Berry phases, impose symmetry and sum rules, find the modes, and apply Gonze and Lee's formulas."}, "caution": "Some of these results are doubtful; see the notes after them.", "values": {"electronic_permittivity": 6.04, "static_permittivity": null, "refractive_index": 2.458, "birefringence": 0, "lowest_optical_vibration_at_Γ_in_cm⁻¹": 63, "highest_vibration_at_Γ_without_the_longitudinal_shift_in_cm⁻¹": 773, "highest_vibration_at_Γ_with_the_longitudinal_shift_in_cm⁻¹": 773}, "structure": {"cell": {"a": 7.312}, "sites": [["Cu", "6b", 0, 0.5, 0.5], ["Cd", "2a", 0, 0, 0], ["Ti", "8c", 0.25, 0.25, 0.25], ["O", "24g", 0, 0.1793, 0.3041]], "relaxed_in": "HSEsol", "starting_structure": "a measured one from the Crystallography Open Database"}, "notes_on_the_results": {"notes": ["Our DFT code calculated the response to a field and the vibrations at Γ by perturbation theory in HSEsol, for the relaxed crystal, in its magnetic order. The force constants come from a coarser k-mesh than usual, on which soft polar vibrations come out too soft.", "Electronic permittivity ε∞, with the ions held: 6.04. Well below the gap and above the vibrations, the mean gives a refractive index of 2.458.", "Born charges in e, as means over directions: Cu +2.07 (principal values +1.31, +2.38 and +2.53), Cd +2.70, Ti +6.59, O −2.94 (principal values −4.84, −2.29 and −1.69).", "The static permittivity is too unsure to count as a result. It rests on a soft polar vibration, at about 63 cm⁻¹, which may need a finer k-mesh than this calculation has. As calculated, the static permittivity would be 163. The polar vibrations' mean frequency, weighted by what each adds and taken over inverse squares, is only roughly 81 cm⁻¹.", "Optical vibrations at Γ, without the longitudinal shift, run from 63 to 773 cm⁻¹, and number 57. The lowest one's kinetic energy is 67% Cd, 14% O and 12% Cu, and the highest one's 100% O. With the field that a long polar wave brings, the polar vibrations reach 771 cm⁻¹ at most, so the highest frequency is still the 773 of one that isn't polar."], "on_the_method": {"caveats": ["The static permittivity is too unsure to count as a result. It rests on a soft polar vibration, at about 63 cm⁻¹, which may need a finer k-mesh than this calculation has."]}}, "run_times": {"this_calculation": ["Our DFT code, HSEsol DFPT Γ-point phonons with their ground state (40 atoms, 3×3×3 k-mesh, spin-polarised): 2.1 h on 32 vCPUs (Intel Xeon).", "Our DFT code, HSEsol single point (40 atoms, 3×3×3 k-mesh, spin-polarised): 3.1 min on 16 vCPUs (AMD EPYC).", "Our DFT code, HSEsol DFPT permittivity and Born charges with their ground state (40 atoms, 3×3×3 k-mesh, spin-polarised): 7.4 min on 32 vCPUs (AMD EPYC).", "Together these used 71 vCPU-hours."]}}